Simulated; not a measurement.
{"formula": "V2GeC", "space_group": "P6_3/mmc", "property": "the elastic constants, and the bulk, shear and Young's moduli", "method": {"name": "small strains, starting from the crystal as relaxed in MS2", "program": "VASP 6.6.1", "run_in": "MS2", "as_run": ["VASP strained the relaxed crystal, in MS2."], "in_general": "The cell is strained slightly along each independent direction, its atoms are relaxed, and the elastic constants are read from the stresses, in the ground state's own method and magnetic order. The moduli are Hill's means for a dense polycrystal at 0 K. They say how a perfect crystal gives at first, and nothing of when it yields or breaks. Our DFT code, VASP or ABINIT gives the forces and stresses, and our own scripts fit the constants to them. Outside our DFT code they also relax the atoms, and they correct VASP's stress for its cutoff."}, "notes": ["VASP strained the relaxed crystal, in MS2."], "structure": {"cell": {"a": 2.99, "c": 11.969}, "sites": [["V", "4f", "1/3", "2/3", 0.5894], ["Ge", "2c", "1/3", "2/3", 0.25], ["C", "2a", 0, 0, 0]], "relaxed_in": "MS2", "starting_structure": "a calculated one from the Materials Project"}, "values": {"bulk_modulus_in_GPa": 203, "shear_modulus_in_GPa": 112, "Young's_modulus_in_GPa": 283}, "notes_on_the_results": {"notes": ["Elastic constants in GPa (atoms relaxed under strains of about 2%, x along a and y in the plane of a and b): C₁₁ = 311, C₁₂ = 132, C₁₃ = 159, C₃₃ = 306, C₄₄ = 174.", "A polycrystal, by Hill's mean: bulk modulus 203 GPa, shear modulus 112 GPa, Young's modulus 283 GPa, Poisson's ratio 0.27."]}, "run_times": {"this_calculation": ["The learned potential PET-OMat, finite-difference Hessian to precondition DFT's relaxation, 4 runs (8 atoms): 11 to 14 s each on 4 vCPUs (AMD EPYC), summing to 51 s.", "VASP, MS2 relaxation in a fixed cell for the elastic constants, 2 runs (8 atoms, 3,174 k-points): 17 min (3 steps) and 22 min (4 steps) on 16 vCPUs.", "VASP, MS2 relaxation in a fixed cell for the elastic constants, 2 runs (8 atoms, 3,174 k-points, 4 steps): 55 to 56 min each on 32 vCPUs (Intel Xeon).", "Together these used 69 vCPU-hours."]}}